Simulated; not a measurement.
{"formula": "NaBe2InF8", "space_group": "C2/m", "property": "band gap", "method": {"name": "HSE06, without phonons or spin–orbit coupling, but for the values that name the coupling", "program": "dft"}, "notes": ["Coordinates of k are in the reciprocal axes of the conventional cell."], "values": {"band_gap_eV": 6.88, "gap_type": "indirect", "valence_top_at": "zone-boundary point k = (0, 0, 0.5)", "conduction_bottom_at": "Γ", "least_direct_gap_eV": 6.91, "least_direct_gap_at": "Γ", "band_gap_with_spin_orbit_eV": 6.89}, "structure": {"cell": {"a": 8.006, "b": 5.399, "c": 7.144, "beta": 90.18}, "sites": [["Na", "2a", 0, 0, 0], ["Be", "4i", 0.3604, 0, 0.2667], ["In", "2c", 0, 0, 0.5], ["F", "4i", 0.2545, 0, 0.4533], ["F", "4i", 0.2622, 0, 0.0932], ["F", "8j", 0.0258, 0.2602, 0.715]], "relaxed_in": "r²SCAN", "starting_structure": "a calculated one from the Alexandria database"}, "ground_state": {"method": "r²SCAN", "program": "dft", "energy_above_hull_meV_per_atom": 36, "band_gap_eV": 5.4, "magnetic_order": "none"}, "notes_on_the_results": {"notes": ["The gap with spin–orbit coupling is HSE06's, plus the 0.01 eV that the coupling adds to the gap in r²SCAN on this structure."], "on_the_method": {"known_error": "In our tests on 19 halides to which it gave over 6 eV, HSE06 was 2 eV narrower than the measured gap on average."}}, "run_times": {"this_property": ["HSE06 single point with band energies (12 atoms, 45 k-points, bands at 5 k-points): 16 s on 16 vCPUs (Intel Xeon).", "r²SCAN+SOC single point with band energies (12 atoms, 60 k-points, with a search for the band edges over many further k-points): 9 s on 16 vCPUs (Intel Xeon).", "Together these used 6.7 vCPU-minutes.", "Of these, the runs added for a study of the band edges with spin–orbit coupling (methods run: r²SCAN+SOC) used 2.4 vCPU-minutes.", "A calculation may also rest on runs that weren't added for it."]}}